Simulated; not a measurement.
{"formula": "RbInTe2", "space_group": "I4/mcm", "property": "phonon spectrum", "method": {"name": "harmonic phonons by finite displacements in r²SCAN+rVV10", "program": "The DFT code for the forces and phonopy 4.13 for the interpolation, with our own scripts for the force constants and sums", "known_error": "In our tests of r²SCAN on insulators without moments, the highest optical frequency at Γ, without any longitudinal shift, was typically 1.3% from the measured one (91 crystals) and the entropy at 298 K 1.2% (62), with nine in ten within about 6 and 4%, but one soft polar mode was 30% too low."}, "notes": ["The force constants are from frozen waves at 4 distinct wavevectors, on a superlattice that is at least 14 Å across.", "The LO–TO splitting is from Born charges and ε∞ found by perturbation theory with r²SCAN.", "The sums over the modes are given whether or not the crystal survives to each temperature, and leave out anharmonicity and thermal expansion.", "An instability between the calculated wavevectors could be missed, as could a weak one to a uniform strain.", "The Debye temperature is that of a Debye spectrum with the same mean frequency, and can lie far from the usual one, which rests on the sound waves.", "The dispersion's lines are in the reciprocal axes of the conventional cell, and run from Γ up to the wave that doubles the primitive cell. A point with * is interpolated, which is least sure for the lowest branches, and can make a real mode imaginary. At ζ = 0 the longitudinal modes have their shift for that direction.", "Wavevectors q are in the reciprocal axes of the conventional cell.", "The values leave out spin–orbit coupling.", "The remaining notes are on the crystal's structure and ground state.", "The gap in r²SCAN+rVV10 is typically 20 to 30% too narrow, by our tests.", "With spin–orbit coupling a gap in r²SCAN+rVV10 is usually too narrow, so it needn't be nearer the real one than the gap without."], "values": {"has_imaginary_modes": false, "highest_frequency_cm-1": 190, "optical_frequencies_at_gamma_cm-1": [49, 49, 54, 59, 59, 62, 71, 71, 75, 89, 97, 97, 102, 112, 129, 138, 138, 147, 162, 162, 188], "frequencies_at_zone_boundary_cm-1": {"q = (1/2, 1/2, 0)": [30, 35, 40, 41, 46, 57, 62, 66, 68, 68, 70, 79, 81, 92, 97, 102, 115, 131, 136, 137, 148, 162, 175, 189], "q = (0, 0, 1)": [35, 35, 38, 54, 54, 57, 62, 68, 68, 78, 78, 79, 81, 81, 84, 103, 114, 131, 136, 136, 149, 174, 174, 190], "q = (1/2, 0, 1/2)": [39, 39, 41, 41, 54, 54, 61, 61, 68, 68, 79, 79, 86, 86, 90, 90, 123, 123, 138, 138, 167, 167, 177, 177]}, "dispersion_cm-1": {"(ζ, 0, 0)": {"ζ = 0": [0, 0, 0, 49, 49, 54, 59, 59, 62, 71, 71, 75, 89, 97, 102, 106, 112, 129, 138, 138, 147, 162, 175, 188], "ζ = 1/4*": [13, 16, 24, 49, 49, 56, 56, 60, 62, 69, 71, 76, 89, 96, 103, 103, 113, 130, 137, 137, 147, 163, 175, 188], "ζ = 1/2*": [24, 29, 38, 49, 51, 56, 58, 61, 66, 67, 70, 78, 86, 92, 97, 103, 115, 131, 136, 137, 148, 167, 173, 189], "ζ = 3/4*": [32, 36, 37, 51, 53, 59, 60, 67, 68, 69, 73, 78, 83, 87, 89, 103, 115, 131, 136, 136, 149, 172, 174, 190], "ζ = 1": [35, 35, 38, 54, 54, 57, 62, 68, 68, 78, 78, 79, 81, 81, 84, 103, 114, 131, 136, 136, 149, 174, 174, 190]}, "(ζ, ζ, 0)": {"ζ = 0": [0, 0, 0, 49, 49, 54, 59, 59, 62, 71, 71, 75, 89, 97, 102, 106, 112, 129, 138, 138, 147, 162, 175, 188], "ζ = 1/8*": [10, 11, 17, 48, 50, 55, 57, 60, 62, 70, 70, 75, 90, 97, 103, 104, 113, 130, 137, 138, 147, 162, 175, 188], "ζ = 1/4*": [20, 21, 30, 47, 51, 53, 60, 62, 62, 68, 70, 76, 90, 96, 99, 103, 114, 130, 136, 138, 148, 162, 175, 189], "ζ = 3/8*": [27, 29, 38, 45, 46, 56, 62, 64, 67, 69, 69, 74, 89, 93, 96, 103, 115, 131, 136, 137, 148, 162, 175, 189], "ζ = 1/2": [30, 35, 40, 41, 46, 57, 62, 66, 68, 68, 70, 79, 81, 92, 97, 102, 115, 131, 136, 137, 148, 162, 175, 189]}, "(0, 0, ζ)": {"ζ = 0": [0, 0, 0, 49, 49, 54, 59, 59, 64, 71, 71, 75, 89, 97, 97, 102, 112, 129, 138, 138, 162, 162, 178, 188], "ζ = 1/4*": [11, 11, 34, 51, 51, 57, 57, 57, 69, 72, 72, 73, 78, 96, 96, 98, 117, 128, 139, 139, 164, 164, 179, 184], "ζ = 1/2*": [27, 27, 49, 49, 59, 61, 61, 62, 64, 69, 75, 75, 79, 88, 92, 92, 123, 124, 139, 139, 168, 168, 173, 183], "ζ = 3/4*": [37, 37, 43, 48, 48, 62, 64, 65, 65, 78, 78, 79, 81, 85, 85, 93, 118, 128, 137, 137, 158, 172, 172, 187], "ζ = 1": [35, 35, 38, 54, 54, 57, 62, 68, 68, 78, 78, 79, 81, 81, 84, 103, 114, 131, 136, 136, 149, 174, 174, 190]}}, "density_of_states": {"bin_width_cm-1": 10, "percent_of_modes": [0, 1, 2, 7, 8, 10, 12, 9, 9, 7, 2, 3, 5, 9, 1, 1, 6, 5, 4]}, "mean_frequency_cm-1": 93, "mean_frequency_by_element_cm-1": {"Rb": 73, "In": 114, "Te": 93}, "debye_temperature_of_the_mean_frequency_K": 179, "widest_gap_cm-1": 8, "branch_groups": [{"branches": 20, "range_cm-1": [0, 139], "kinetic_energy_percent": {"Te": 52, "Rb": 30, "In": 18}}, {"branches": 4, "range_cm-1": [147, 190], "kinetic_energy_percent": {"In": 60, "Te": 40}}], "zero_point_energy_meV_per_atom": 17.3, "vibrational_free_energy_meV_per_atom": {"50 K": 15, "100 K": 6, "200 K": -26, "298 K": -71, "600 K": -253, "1000 K": -553}, "vibrational_entropy_J_per_K_mol_atoms": {"50 K": 10.4, "100 K": 23.0, "200 K": 38.8, "298 K": 48.4, "600 K": 65.7, "1000 K": 78.4}, "isochoric_heat_capacity_J_per_K_mol_atoms": {"50 K": 14.7, "100 K": 21.1, "200 K": 23.8, "298 K": 24.4, "600 K": 24.8, "1000 K": 24.9}, "isochoric_specific_heat_at_298_K_J_per_g_K": 0.215, "mean_on_site_force_constant_N_per_m": {"Rb": 29, "In": 110, "Te": 79}, "rms_displacement_along_one_axis_at_298_K_Å": {"Rb": 0.154, "In": 0.135, "Te": 0.132}, "rms_displacement_along_one_axis_at_0_K_Å": {"Rb": 0.055, "In": 0.044, "Te": 0.044}, "rms_displacement_by_axis_at_298_K_Å": {"Rb": {"c": 0.139, "perpendicular to c": 0.161}, "In": {"c": 0.107, "perpendicular to c": 0.147}, "Te": {"c": 0.125, "perpendicular to c": 0.135}}}, "structure": {"cell": {"a": 8.817, "c": 7.39}, "sites": [["Rb", "4a", 0, 0, 0.25], ["In", "4b", 0, 0.5, 0.25], ["Te", "8h", 0.1717, 0.6717, 0]], "relaxed_in": "r²SCAN+rVV10", "starting_structure": "a calculated one from the Materials Project"}, "ground_state": {"method": "r²SCAN+rVV10", "program": "dft", "energy_above_hull_meV_per_atom": 0, "magnetic_order": "none"}, "notes_on_the_results": {"notes": ["The optical frequencies at Γ are without the shift of the longitudinal modes, which takes none above the highest.", "The zone's boundary is listed only where a wave doubles the cell. The softest mode there has 62% of its kinetic energy on Te and 32% on In, and moves the atoms mostly along c."]}, "run_times": {"this_property": ["r²SCAN+rVV10 single point (8 atoms, 128 k-points): 16 s on 4 vCPUs (AMD EPYC).", "r²SCAN+rVV10 single point, 19 runs: from 10 s (8 atoms, 128 k-points) to 30 s (16 atoms, 64 k-points) on 16 vCPUs (AMD EPYC), summing to 6.5 min.", "r²SCAN DFPT permittivity and Born charges with their ground state (8 atoms, 45 k-points, further k-points of its own for the field's response): 35 s on 4 vCPUs (AMD EPYC).", "phonopy, phonon spectrum and thermal properties from given force constants (8 atoms): 2 s on 4 vCPUs (AMD EPYC).", "phonopy, phonon density of states from given force constants (8 atoms): 2 s on 4 vCPUs (AMD EPYC).", "phonopy, phonon dispersion from given force constants (8 atoms): 2 s on 4 vCPUs (AMD EPYC).", "Together these used 1.8 vCPU-hours."]}}